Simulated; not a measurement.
{"formula": "Cr2GaC", "space_group": "P6_3/mmc", "property": "dilute substitutional solute", "of": {"solute": "Ir"}, "method": {"name": "r²SCAN supercell, relaxed in a fixed cell and corrected for its strain", "program": "dft", "known_error": "In pure non-magnetic metals, plain r²SCAN missed 22 measured heats of solution by 0.13 eV on average and up to 0.5, 32 changes of volume by 0.6 Å³ and up to 3.8, with transition metals' the worst, and 18 bindings with a vacancy by 0.07 eV and up to 0.2, and all three heats at saturation were 0.3 to 0.7 eV too high; no compound was checked; no magnet was checked in this functional."}, "notes": ["One atom of Ir took the place of one of Ga or Cr or C in an antiferromagnetic supercell of 96 atoms that repeats every 10.3 Å, and the atoms were relaxed in the fixed cell. Each of three unlike sites was calculated.", "The remaining notes are on the crystal's structure and ground state.", "r²SCAN can give a metal moments that are too large, or that the real one lacks, and can choose the wrong order."], "values": {"replaces": "Ga", "heat_of_solution_from_its_element_eV": -0.05, "chemical_potential_of_the_replaced_atom_for_that_heat_from_its_element_eV": -0.42, "heat_of_solution_at_saturation_eV": 0.67, "change_of_volume_Å3_per_solute_atom": -0.1, "solute_moment_μB": 0.4}, "structure": {"cell": {"a": 2.963, "c": 12.474}, "sites": [["Cr", "4f", "1/3", "2/3", 0.5834], ["Ga", "2c", "1/3", "2/3", 0.25], ["C", "2a", 0, 0, 0]], "relaxed_in": "r²SCAN", "starting_structure": "a calculated one from the Materials Project"}, "ground_state": {"method": "r²SCAN", "program": "dft", "energy_above_hull_meV_per_atom": 0, "magnetic_order": "antiferromagnetic"}, "notes_on_the_results": {"notes": ["Its heat of solution on Ga is −0.05 eV, counted from fcc Ir (space group Fm-3m), so dissolving it gives off heat. That is for the growth of the host that favours the solute most, with a chemical potential, counted from the element at 0 K, of −0.42 eV for Ga, in equilibrium with elemental C and elemental Cr. The heat would be 0.49 eV on Cr and 6.27 eV on C, in the growth that favours each. So those differences needn't be site preferences. The Ir prefers the site of Ga to that of Cr by 0.71 eV where the host is grown poorest in Ga, the site of Ga to that of Cr by 0.21 eV where it is poorest in Cr, and the site of Ga to that of Cr by 0.50 eV where it is poorest in C. At saturation the heat on Ga is 0.67 eV, with chemical potentials, counted from the elements at 0 K, of −0.70 eV for Ir and −0.41 eV for Ga, in equilibrium with elemental Cr, solid Cr₃C₂ from the Materials Project and solid Ir₃Ga₅ from the Materials Project. The higher the heat at saturation, the less dissolves.", "With the Ir on Ga, relaxing moves the nearest atoms: 6 Cr by 0.02 Å outwards; 6 Ga by 0.15 Å inwards. The Ir stays on the site, and as nearest neighbours has 6 Cr at 2.71 Å and 6 Ga at 2.81 Å. By the cell's stress and the host's bulk modulus, each atom of Ir would hardly change the crystal's volume, by −0.1 Å³. The Ir has a moment of 0.36 μB. A real solute's may fluctuate or be screened, which this calculation can't show, and its size and heat depend on it. The cell has a net moment of 0.90 μB, along the solute's.", "On Cr the Ir would change the volume by +1.9 Å³, has a moment of 0.12 μB, and has 3 C at 2.13 Å. On C it would change the volume by +22.6 Å³, has next to no moment, and has 6 Cr at 2.32 Å.", "No site between the atoms was calculated. Each cell was relaxed again after the Ir had been pushed 0.3 Å off its place, so that no symmetry could hold it. That relaxation didn't finish for the lone Ir on C. A lower form may still have been missed. Zero-point motion and the entropy of vibrations are left out."]}, "run_times": {"this_property": ["Choice of a supercell: 1 s on 16 vCPUs (AMD EPYC).", "r²SCAN single point, 12 runs (spin-polarised): from 16 s (8 atoms, 2,160 k-points) to 7.8 min (96 atoms, 180 k-points) on 16 vCPUs (AMD EPYC), summing to 31 min.", "r²SCAN relaxation in a fixed cell, 8 runs (96 atoms, 3×3×3 k-mesh, spin-polarised): from 2.2 min (5 steps) to 8.4 min (6 steps) on 16 vCPUs (AMD EPYC), summing to 35 min.", "r²SCAN relaxation in a fixed cell, with its SCF unconverged, 2 runs (96 atoms, 3×3×3 k-mesh, spin-polarised, 7 steps): 5.5 to 7.9 h each on 16 vCPUs (AMD EPYC).", "r²SCAN relaxation in a fixed cell, out of memory (96 atoms, 3×3×3 k-mesh, spin-polarised): 11 s on 32 vCPUs (AMD EPYC).", "Together these used 232 vCPU-hours.", "Its runs, timed or not, include those on the perfect crystal, but not any shared ones behind its elements' energies and its competing phases."]}}